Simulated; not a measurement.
{"formula": "ZrV4Mn5", "space_group": "P4/mmm", "property": "relaxed structure and formation energy", "method": {"name": "r²SCAN", "program": "dft", "known_error": "On magnetic metals in our tests, it missed measured formation enthalpies by 0.08 eV per atom and volumes by 2% on average. Its competing phases and elements may have used any of our builds. Put on one zero, their energies agreed within 0.13 meV per atom in nine of ten, but about one magnetic run in fifty ended in another state."}, "notes": ["The hull is built from a list of measured and predicted phases of these elements, in the same method. Most of those were relaxed by a learned potential and then loosely by DFT, which in a few left the potential's cell as it was.", "In our tests the cohesive energies of 22 transition metals missed by 0.4 eV per atom on average, and a compound carries its elements' errors in proportion.", "The states at the Fermi level are averaged over about 0.1 eV.", "A label such as V1 counts that element's sites, in the structure's order.", "The formation energy is relative to ω-Zr (lower in r²SCAN than its usual form), bcc V and antiferromagnetic δ-Mn (lower in r²SCAN than its usual form).", "Our list of phases has no other structure of this formula, so none was compared.", "r²SCAN can give a metal moments that are too large, or that the real one lacks, and can choose the wrong order.", "r²SCAN's large moments on V or Mn made several metals' volumes over 5% too large in our tests."], "values": {"formation_energy_eV_per_atom": -0.189, "energy_above_hull_meV_per_atom": 17, "cohesive_energy_eV_per_atom": 4.24, "band_gap_eV": 0.0, "states_at_fermi_level_per_eV_per_atom": 0.65, "unenhanced_sommerfeld_coefficient_mJ_per_K2_per_mol_of_atoms": 1.52, "density_g_per_cm3": 6.54, "volume_Å3_per_atom": 14.47, "magnetic_order": "ferrimagnetic", "kind_of_order_is_decided_in_this_method": true, "net_moment_μB_per_formula_unit": 3.77, "dimensions_of_bonding": 3, "is_polar": false, "nearest_neighbours_Å": {"V–Mn": 2.54, "Zr–Mn": 2.96}, "neighbours": {"Zr": "8 Mn at 2.96 Å, 4 Zr at 3.02 Å and 2 V at 3.43 Å", "V1": "8 Mn (4 at 2.54 and 4 at 2.63 Å), 5 V (1 at 3.00 and 4 at 3.02 Å) and 1 Zr at 3.43 Å", "V2": "8 Mn at 2.60 Å and 6 V (1 at 2.98, 1 at 3.00 and 4 at 3.02 Å)", "Mn1": "8 V at 2.60 Å and 6 Mn (2 at 2.96 and 4 at 3.02 Å)", "Mn2": "4 V at 2.54 Å, 5 Mn (1 at 2.91 and 4 at 3.02 Å) and 4 Zr at 2.96 Å", "Mn3": "8 V (4 at 2.60 and 4 at 2.63 Å) and 6 Mn (1 at 2.91, 1 at 2.96 and 4 at 3.02 Å)"}, "lowest_mixture_of_other_formulas": [{"formula": "VMn", "space_group": "Pm-3m", "share_of_atoms": 0.7, "formation_energy_eV_per_atom": -0.224, "structure_is_from": "the Materials Project"}, {"formula": "ZrMn2", "space_group": "P6_3/mmc", "share_of_atoms": 0.15, "formation_energy_eV_per_atom": -0.171, "structure_is_from": "the Materials Project"}, {"formula": "ZrVMn", "space_group": "Imma", "share_of_atoms": 0.15, "formation_energy_eV_per_atom": -0.156, "structure_is_from": "OQMD"}], "energy_above_that_mixture_meV_per_atom": 17}, "structure": {"cell": {"a": 3.022, "c": 15.847}, "sites": [["Zr", "1a", 0, 0, 0], ["V", "2g", 0, 0, 0.2165], ["V", "2g", 0, 0, 0.406], ["Mn", "1d", 0.5, 0.5, 0.5], ["Mn", "2h", 0.5, 0.5, 0.1293], ["Mn", "2h", 0.5, 0.5, 0.313]], "relaxed_in": "r²SCAN", "before_relaxation": {"source": "a guess, made by putting other elements into a known structure and scaling its cell", "space_group": "P4/mmm", "cell": {"a": 2.944, "c": 14.788}, "sites": [["Zr", "1a", 0, 0, 0], ["V", "2g", 0, 0, 0.202], ["V", "2g", 0, 0, 0.4008], ["Mn", "1d", 0.5, 0.5, 0.5], ["Mn", "2h", 0.5, 0.5, 0.1073], ["Mn", "2h", 0.5, 0.5, 0.3033]]}}, "notes_on_the_results": {"notes": ["DFT reaches this structure both by itself and after a learned potential has taken the relaxation's first steps. No distortion of lower symmetry was looked for, except any that an order of spins or orbitals brings, so the crystal may be unstable against one."]}, "run_times": {"relaxation_and_ground_state": ["The learned potential PET-OMat, first guess at the structure, which DFT may not use (10 atoms): 9 s on 4 vCPUs (AMD EPYC).", "r²SCAN single point, 2 runs (10 atoms, 64 k-points, spin-polarised): 27 to 29 s each on 4 vCPUs (AMD EPYC).", "r²SCAN relaxation, 4 runs (10 atoms, spin-polarised): from 13 s (288 k-points, 4 steps) to 41 s (288 k-points, 8 steps) on 16 vCPUs (AMD EPYC), summing to 92 s.", "r²SCAN relaxation, 2 runs (10 atoms, spin-polarised): 14 s (98 k-points, 2 steps) and 28 s (128 k-points, 7 steps) on 4 vCPUs (AMD EPYC).", "r²SCAN single point, 73 runs (10 atoms, spin-polarised): from 16 s to 66 s (both of those: 324 k-points, light settings) on 4 vCPUs (AMD EPYC), summing to 47 min.", "r²SCAN single point, 8 runs (spin-polarised): from 12 s (20 atoms, 162 k-points, light settings) to 46 s (20 atoms, 196 k-points, light settings) on 16 vCPUs (AMD EPYC), summing to 3.3 min.", "r²SCAN single point with band energies (10 atoms, 576 k-points, bands at 162 k-points, spin-polarised): 21 s on 16 vCPUs (AMD EPYC).", "Together these used 4.6 vCPU-hours."]}}